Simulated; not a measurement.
{"material": "amorphous SiO₂/largely crystalline HfO₂ with an oxide layer of 75% Nb and 25% Ba", "family": "dipole layers between amorphous silica and largely crystalline hafnia", "design": {"dopant": "Nb", "codopant": "Ba", "share": 25}, "added_cations_1e14_per_cm2": {"Ba": 1.81, "Nb": 5.44}, "method": "Learned potentials made this structure. NEP89 quenched the two films, and PET-MAD relaxed them, and then, with every mass set to 25 u, melted the middle of the stack at 5000 K, held it at 3200 K for 4.5 ps, cooled it to 1400 K in 9 ps and then to 100 K, and relaxed it. r²SCAN at 500 eV (PAW, Γ point, dipole correction) then relaxed it for up to 12 steps, towards 0.12 eV/Å. Atoms tagged 0 stayed where the potentials put them, and those tagged 2 moved as one body. The undoped stacks' and crystalline oxides' values were calculated beforehand in the DFT code, with the same PAW files. A threshold shift is the vacuum step of a blank, which is the same stack with a layer of HfO₂, less this stack's.", "check_against_measurements": "This method missed its check: for six elements, differences between mean shifts were 0.32 V off, where 0.25 was allowed and predicting no change gives 0.44. That supports a large change's direction, and not its size. The other quantities are unchecked. No measured shift was compared for Ba. No measured shift was compared for Nb.", "limits": "There is no silicon channel, gate metal or fixed charge, and the layer was put at the interface by hand. The potentials have no explicit long-range electrostatics. PET-MAD's energies favour large dipoles more than r²SCAN's do, so it probably exaggerates differences between layers. The slab's free faces can set its gap. The melt's height is fixed by an assumed volume for each oxide, which the added thickness mostly repeats.", "note": "This is one small glass. Its step scatters from glass to glass by 0.6 to 1.2 V, depending on the layer, so only the mean of many is a prediction. A state's shares are as the DFT code divides it among the atoms, and another division would give other shares.", "zero_of_the_shifts": "The blank only adds HfO₂ to HfO₂, which should shift nothing, yet its vacuum step lies 0.26 ± 0.05 V from that of the stack with no layer, for an unknown cause. So the zero of these shifts is unsure by about that much, and those from the blank were mostly more negative than the measured ones.", "threshold_shift_of_all_cells_V": {"mean": -0.672, "standard_error": 0.066, "cells": 127, "mean_from_the_stack_with_no_layer": -0.406}, "r2SCAN": {"vacuum_step_hafnia_less_silica_eV": -1.025, "slab_gap_eV": 3.394, "highest_filled_state_shares": {"O": 0.95, "Si": 0.03, "Hf": 0.01, "Nb": 0.01, "Ba": 0.01}, "lowest_empty_state_shares": {"O": 0.31, "Si": 0.01, "Hf": 0.02, "Nb": 0.65, "Ba": 0.0}, "threshold_shift_V": -0.677, "largest_force_left_eV_per_angstrom": 0.102, "dopants": {"Ba": {"effective_coordination_number": 5.2, "oxygen_bond_angstrom": 2.735, "share_of_its_oxygens_on_Si": 0.22, "share_of_its_oxygens_on_Hf": 0.44}, "Nb": {"effective_coordination_number": 4.41, "oxygen_bond_angstrom": 1.9, "share_of_its_oxygens_on_Si": 0.27, "share_of_its_oxygens_on_Hf": 0.46}}, "Si_O_Si_bridges": 44, "oxygens_on_one_Si": 8, "O_O_bonds": 0}, "structure_from_the_learned_potentials": {"cell_angstrom": [10.5, 10.5, 30.0], "elements": "O O O O O Si Si Si Si O Si Si O O O O O O O O Si Si O O Si Si O O O O Si O O Si Si O O Si O O Si Si Si Si O Si O O O O O O Si Si O O O Si O O O O O Si O O O O O Si O O Hf O Hf Hf Hf Hf O O O O O O O O O O O Hf O O O O O O O O O O O O O O Hf Hf Hf O O O O O Hf Hf Hf O O O O O Hf Hf Hf Hf Hf Hf O Hf O Hf Hf O O O O O Hf Hf O O Hf O O O Nb Ba O O O Nb O O O O Nb Nb O O O O O Nb O Ba O O Nb O O", "tags": "0110100111100100111001010110001111000011111110111000011100000000001110012211112111212112212221211212122112122121212112121221222211221111212221121111111111111111111111111", "positions_angstrom": [[1.5, 6.109, 8.776], [10.128, 2.278, 11.741], [10.081, 10.161, 12.322], [9.453, 1.032, 5.449], [9.744, 6.745, 10.354], [4.208, 8.184, 6.454], [9.647, 2.476, 6.244], [6.576, 6.307, 13.466], [9.365, 6.509, 11.96], [3.533, 9.527, 10.525], [7.524, 3.868, 9.656], [3.072, 6.487, 8.643], [7.533, 4.379, 8.146], [7.79, 6.576, 12.361], [8.498, 3.562, 5.831], [2.8, 2.696, 7.768], [2.417, 1.758, 10.116], [9.913, 4.988, 12.378], [5.394, 5.449, 12.708], [9.347, 2.106, 7.807], [7.524, 4.675, 6.559], [10.209, 3.818, 11.259], [7.769, 8.031, 7.888], [3.881, 3.912, 11.003], [6.704, 9.218, 7.918], [0.303, 7.144, 9.151], [9.791, 4.946, 18.897], [3.265, 4.152, 5.684], [8.193, 6.123, 6.175], [9.105, 8.671, 5.648], [2.51, 3.037, 11.142], [5.954, 2.894, 12.252], [9.282, 0.492, 9.947], [6.615, 1.681, 11.416], [9.963, 10.041, 5.961], [0.976, 9.902, 5.441], [5.645, 8.907, 6.733], [2.952, 1.328, 8.633], [5.591, 0.47, 11.218], [2.4, 2.559, 12.676], [5.353, 4.277, 11.608], [2.596, 8.242, 10.671], [9.377, 0.862, 11.523], [1.781, 1.835, 14.001], [1.244, 4.008, 10.783], [2.338, 2.895, 6.212], [7.906, 1.076, 12.184], [3.425, 6.921, 10.187], [6.384, 4.73, 10.424], [3.351, 7.867, 7.808], [0.69, 3.065, 6.08], [9.98, 10.101, 7.583], [4.397, 5.188, 6.322], [4.895, 10.188, 10.007], [5.901, 9.124, 9.333], [2.906, 2.112, 15.208], [5.934, 4.643, 6.119], [2.359, 10.478, 6.056], [3.961, 5.355, 7.891], [3.424, 9.337, 5.634], [2.252, 0.192, 7.688], [2.692, 1.472, 5.462], [4.458, 0.77, 8.897], [8.807, 7.499, 6.781], [10.143, 7.243, 7.644], [4.354, 6.725, 5.707], [1.189, 8.376, 9.82], [9.052, 4.056, 10.159], [7.111, 2.312, 9.971], [9.003, 0.622, 8.364], [7.481, 0.161, 7.935], [2.215, 8.231, 12.254], [3.991, 4.996, 24.13], [5.141, 3.245, 24.555], [8.391, 8.435, 20.532], [5.655, 3.318, 19.002], [0.47, 6.571, 19.17], [0.267, 10.274, 19.101], [10.391, 3.255, 24.559], [4.615, 8.412, 18.956], [4.53, 5.068, 18.895], [1.89, 8.823, 18.732], [2.699, 3.253, 24.506], [1.206, 3.071, 17.205], [5.462, 4.997, 22.741], [9.4, 3.195, 20.689], [9.436, 6.648, 20.746], [5.46, 8.498, 22.738], [10.388, 10.254, 24.554], [5.737, 10.164, 18.998], [7.946, 10.252, 24.504], [7.988, 8.502, 22.547], [5.462, 1.5, 22.736], [6.854, 3.267, 20.83], [2.696, 10.25, 24.501], [9.827, 8.31, 19.006], [1.603, 3.175, 20.912], [2.74, 1.505, 22.546], [0.381, 2.403, 14.515], [2.738, 8.504, 22.542], [9.404, 10.262, 20.594], [5.138, 10.249, 24.551], [5.136, 6.747, 24.553], [4.175, 10.426, 20.333], [5.672, 6.706, 19.127], [1.326, 10.255, 23.028], [2.986, 1.532, 20.483], [7.989, 5.001, 22.549], [10.387, 6.751, 24.555], [7.305, 8.704, 18.768], [7.944, 6.755, 24.504], [1.319, 6.887, 17.216], [6.58, 3.249, 23.029], [8.198, 1.504, 20.395], [1.33, 3.255, 23.03], [4.038, 2.004, 18.252], [6.892, 6.807, 20.788], [7.991, 1.504, 22.548], [6.889, 10.195, 20.861], [7.948, 3.252, 24.506], [3.154, 5.003, 20.462], [3.989, 8.498, 24.127], [9.239, 8.502, 24.132], [8.35, 4.936, 20.45], [6.576, 6.748, 23.03], [9.242, 5.001, 24.133], [2.695, 6.754, 24.497], [3.994, 1.498, 24.13], [1.764, 4.919, 19.08], [0.406, 3.241, 19.219], [6.577, 10.25, 23.029], [0.211, 8.504, 22.742], [4.192, 3.178, 20.548], [9.071, 6.786, 16.669], [1.636, 6.894, 20.805], [6.759, 1.509, 18.909], [9.243, 1.504, 24.133], [3.086, 8.546, 20.407], [0.212, 1.507, 22.742], [2.74, 4.999, 22.544], [1.325, 6.753, 23.026], [9.841, 9.825, 17.142], [0.985, 8.499, 15.047], [0.21, 5.003, 22.74], [8.518, 8.433, 17.157], [0.237, 5.034, 15.39], [5.937, 7.635, 14.09], [1.641, 1.395, 18.99], [4.145, 6.765, 20.715], [0.869, 9.07, 13.254], [7.588, 9.186, 15.735], [10.176, 7.532, 12.902], [1.738, 0.217, 13.697], [9.623, 1.55, 18.789], [7.192, 5.036, 16.592], [2.045, 8.539, 16.675], [8.714, 3.984, 16.488], [5.524, 10.128, 17.049], [1.618, 10.21, 20.898], [5.971, 3.706, 16.92], [5.265, 10.363, 14.307], [2.572, 1.812, 17.047], [7.103, 4.921, 18.848], [8.828, 1.458, 15.905], [3.711, 8.297, 16.016], [7.155, 5.398, 14.694], [5.554, 9.086, 15.4], [6.412, 6.785, 17.184], [1.989, 0.048, 16.783]]}, "structure_after_r2SCAN": {"cell_angstrom": [10.5, 10.5, 30.0], "elements": "O O O O O Si Si Si Si O Si Si O O O O O O O O Si Si O O Si Si O O O O Si O O Si Si O O Si O O Si Si Si Si O Si O O O O O O Si Si O O O Si O O O O O Si O O O O O Si O O Hf O Hf Hf Hf Hf O O O O O O O O O O O Hf O O O O O O O O O O O O O O Hf Hf Hf O O O O O Hf Hf Hf O O O O O Hf Hf Hf Hf Hf Hf O Hf O Hf Hf O O O O O Hf Hf O O Hf O O O Nb Ba O O O Nb O O O O Nb Nb O O O O O Nb O Ba O O Nb O O", "tags": "0110100111100100111001010110001111000011111110111000011100000000001110012211112111212112212221211212122112122121212112121221222211221111212221121111111111111111111111111", "positions_angstrom": [[1.5, 6.109, 8.776], [10.132, 2.268, 11.723], [10.008, 10.168, 12.349], [9.453, 1.032, 5.449], [9.756, 6.719, 10.304], [4.208, 8.184, 6.454], [9.647, 2.476, 6.244], [6.598, 6.257, 13.303], [9.371, 6.482, 11.896], [3.525, 9.516, 10.515], [7.467, 3.856, 9.644], [3.072, 6.487, 8.643], [7.533, 4.379, 8.146], [7.78, 6.49, 12.176], [8.498, 3.562, 5.831], [2.8, 2.696, 7.768], [2.381, 1.727, 10.099], [9.959, 4.981, 12.339], [5.326, 5.481, 12.604], [9.347, 2.106, 7.807], [7.524, 4.675, 6.559], [10.182, 3.8, 11.222], [7.769, 8.031, 7.888], [3.816, 3.936, 10.895], [6.704, 9.218, 7.918], [0.312, 7.148, 9.135], [10.076, 4.877, 18.652], [3.265, 4.152, 5.684], [8.193, 6.123, 6.175], [9.105, 8.671, 5.648], [2.46, 3.05, 11.06], [5.868, 2.914, 12.195], [9.257, 0.494, 9.95], [6.566, 1.695, 11.398], [9.963, 10.041, 5.961], [0.976, 9.902, 5.441], [5.645, 8.907, 6.733], [2.952, 1.328, 8.633], [5.582, 0.452, 11.214], [2.375, 2.621, 12.601], [5.275, 4.288, 11.528], [2.604, 8.224, 10.646], [9.341, 0.87, 11.529], [1.859, 1.754, 13.881], [1.188, 3.99, 10.663], [2.338, 2.895, 6.212], [7.874, 1.148, 12.174], [3.444, 6.908, 10.174], [6.302, 4.726, 10.345], [3.351, 7.867, 7.808], [0.69, 3.065, 6.08], [9.98, 10.101, 7.583], [4.397, 5.188, 6.322], [4.888, 10.177, 10.002], [5.896, 9.118, 9.326], [3.071, 1.982, 15.001], [5.934, 4.643, 6.119], [2.359, 10.478, 6.056], [3.961, 5.355, 7.891], [3.424, 9.337, 5.634], [2.252, 0.192, 7.688], [2.692, 1.472, 5.462], [4.458, 0.77, 8.897], [8.807, 7.499, 6.781], [10.143, 7.243, 7.644], [4.354, 6.725, 5.707], [1.198, 8.382, 9.793], [8.975, 4.04, 10.188], [7.046, 2.301, 9.936], [9.003, 0.622, 8.364], [7.481, 0.161, 7.935], [2.206, 8.133, 12.212], [4.326, 4.899, 23.884], [5.476, 3.148, 24.309], [8.674, 8.346, 20.272], [5.95, 3.211, 18.771], [0.763, 6.504, 18.962], [0.554, 10.195, 18.844], [10.726, 3.157, 24.313], [4.893, 8.314, 18.74], [4.808, 4.943, 18.655], [2.138, 8.668, 18.522], [3.034, 3.155, 24.26], [1.514, 3.023, 17.007], [5.796, 4.899, 22.495], [9.711, 3.116, 20.454], [9.747, 6.57, 20.511], [5.795, 8.401, 22.492], [10.722, 10.156, 24.308], [6.013, 10.055, 18.788], [8.28, 10.155, 24.258], [8.322, 8.404, 22.301], [5.797, 1.402, 22.49], [7.177, 3.171, 20.576], [3.031, 10.152, 24.255], [10.075, 8.215, 18.727], [1.928, 3.092, 20.663], [3.075, 1.407, 22.3], [0.48, 2.267, 14.484], [3.073, 8.406, 22.296], [9.706, 10.171, 20.332], [5.473, 10.151, 24.305], [5.471, 6.649, 24.308], [4.474, 10.337, 20.109], [5.939, 6.589, 18.898], [1.661, 10.157, 22.782], [3.289, 1.445, 20.24], [8.324, 4.903, 22.303], [10.722, 6.654, 24.309], [7.563, 8.598, 18.499], [8.279, 6.658, 24.258], [1.53, 6.789, 16.974], [6.914, 3.151, 22.783], [8.51, 1.423, 20.148], [1.664, 3.158, 22.784], [4.298, 1.949, 18.045], [7.204, 6.715, 20.54], [8.326, 1.407, 22.302], [7.203, 10.088, 20.617], [8.283, 3.155, 24.26], [3.457, 4.888, 20.223], [4.324, 8.4, 23.881], [9.574, 8.404, 23.886], [8.649, 4.86, 20.198], [6.91, 6.651, 22.784], [9.577, 4.904, 23.887], [3.03, 6.656, 24.251], [4.329, 1.401, 23.884], [2.046, 4.856, 18.86], [0.701, 3.18, 18.987], [6.912, 10.152, 22.783], [0.545, 8.406, 22.496], [4.515, 3.072, 20.342], [9.229, 6.746, 16.344], [1.945, 6.811, 20.585], [7.062, 1.396, 18.664], [9.578, 1.406, 23.887], [3.38, 8.445, 20.176], [0.547, 1.41, 22.497], [3.075, 4.901, 22.298], [1.659, 6.655, 22.78], [10.108, 9.787, 16.902], [1.074, 8.476, 14.917], [0.545, 4.905, 22.494], [8.796, 8.398, 16.899], [0.52, 4.953, 15.19], [6.083, 7.624, 13.934], [1.916, 1.311, 18.762], [4.448, 6.649, 20.474], [0.866, 9.044, 13.161], [7.76, 9.202, 15.582], [10.131, 7.531, 12.84], [1.831, 0.164, 13.477], [9.905, 1.485, 18.542], [7.389, 4.962, 16.345], [2.259, 8.449, 16.471], [8.96, 3.999, 16.228], [5.658, 10.117, 16.859], [1.925, 10.114, 20.648], [6.277, 3.533, 16.698], [5.37, 10.335, 14.123], [2.831, 1.718, 16.852], [7.376, 4.845, 18.606], [8.844, 1.463, 15.823], [3.902, 8.186, 15.781], [7.188, 5.276, 14.46], [5.719, 9.081, 15.219], [6.553, 6.652, 16.936], [2.247, -0.071, 16.63]]}, "run_times": ["melt and quench of 2 cells with the learned potential PET-MAD, 64 runs (169 atoms): 2,236 to 5,344 s each on 4 vCPUs (AMD EPYC, Intel Xeon).", "r²SCAN relaxation, 127 runs (169 atoms): 127 to 1,087 s each on 16 vCPUs (AMD EPYC, Intel Xeon).", "HSE06 single point, 4 runs (169 atoms): 777 to 958 s each on 16 vCPUs (Intel Xeon)."]}